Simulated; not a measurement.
{"film": "amorphous InGaZnO₄", "defect": "an oxygen vacancy", "method": "Plane-wave PAW DFT in VASP 6.6.1, with the potentials In_d, Ga_d_GW, Zn, O and H, at 450 eV, in a periodic amorphous cell of about 72 metal atoms, made self-consistent at the one k-point (¼, ¼, ¼). Each run begins with a rough one in PBEsol, which in a charged cell gives a BRMIX warning, as it starts from neutral atoms. Every run is a single point at a structure that r²SCAN relaxed in our DFT code, in a cell that a learned potential had quenched. A defect's structure is a minimum from a search about one site. It needn't be the lowest there, nor its charge the stable one. The cell has one defect for about 100 O, and a uniform background cancels any charge. Its O are matched to the perfect film's by the least movement, which also names any vacant site, and a distance from the defect is from the nearest of that site and its H. r²SCAN and LAK are meta-GGAs, and HSE06 is a screened hybrid. A quadrupole coupling, as NMR sees it, is C_Q = eQV_zz/h, where V_zz is the largest principal value in size of the electric field gradient at the nucleus, with the atoms at rest and no spin. η is that tensor's asymmetry, from 0 to 1, and near 1 the sign of C_Q means little. Q is 2.85783 for ²H, −25.58 for ¹⁷O, 772 for ¹¹⁵In, 107 for ⁷¹Ga and 122 for ⁶⁷Zn, in mb (Pyykkö, Mol. Phys. 116, 1328, 2018), the last good to 8%. The cores are frozen, so their polarisation is left out. The atoms described are any H, any hydroxyl's O, the nearest metal to any H on metal and, where electrons are trapped, the nearby metal or pair of metals whose spheres gain most s electrons in r²SCAN. Beside an H, those must also match the metals that hold the electrons in our DFT code. If that leaves no O or no metal, the most changed one is added, which is that within 4 Å whose 1s level the defect moves most, up or down. In, Ga and Zn count as bonded to O within 2.65, 2.35 and 2.5 Å, and to H within 2.45, 2.2 and 2.25, and H to O within 1.3.", "film's_making": "The film is modelled by 8 cubic, periodic and stoichiometric cells of 168 atoms, with no surface and no hydrogen of their own. A learned potential cooled each from a melt, at 10 K/ps from 1,900 to 700 K, at no pressure. r²SCAN relaxed the cells to zero pressure, though a cube keeps a shear stress of about 1 GPa, and aged them: it put a vacancy (neutral, and +2) or a proton at each O, or a hydride beside each metal atom, relaxed, undid that and relaxed again, and kept any form that was over 0.04 eV lower with no O–O or metal–metal bond. A wider search can still find lower ones. A sputtered or ALD film isn't made so, and its structure may differ.", "known_errors": "Against PySCF's r²SCAN with all electrons in 11 small molecules, the gradients at In, Ga and Zn were on average 10 to 12% too small with the usual potentials, and 2 to 4% with semicore ones, which free the next s and p shells. With either they were about 4% too small at O, and 3% too large at H. In four cells of amorphous InGaZnO₄, semicore potentials raised In's by 10%, Ga's by 9% and Zn's by 4%. No value here is corrected for that. In five defects' cells with the usual potentials, a cutoff of 600 eV or four k-points moved an element's in r²SCAN by under 1% on average. No larger cell was tried, and no second code has repeated a film.", "lab_check": "Against seven measured couplings of Zn, Ga and O in crystalline oxides and hydroxides, r²SCAN's median miss was 20%, which misses our bar of 15%, LAK's 20% and HSE06's 18%. r²SCAN's were 20 to 26% too small at three Ga, 43% at the one Zn, and up to 17% too large at three O. With semicore potentials, which we tried afterwards, its median miss was 18%. We found none at In or H, or in a film.", "series": "Quadrupole couplings: oxygen vacancies in amorphous InGaZnO₄", "cell": {"name": "cell 8, site 126", "atoms_with_no_defect": "In24 Ga24 Zn24 O96", "side_Å": 12.92, "film's_density_g/cm³": 5.84}, "charge": "+2", "metals_about_the_vacant_site_in_the_perfect_film": "GaZn2", "atoms_within_4_Å_of_the_defect_or_described_below,_by_their_numbers_in_this_cell,_xyz_in_Å": "the vacant site: 0.00 0.00 0.00; O 83: 0.49 0.80 -1.67; Zn 66: 0.39 -1.33 -1.43; Zn 56: 1.60 1.24 -0.25; O 87: 1.40 -1.17 1.77; Ga 43: -0.25 -0.80 2.45; O 127: -1.64 -1.56 1.55; O 88: -0.44 0.97 2.57; Ga 33: -1.26 0.86 -2.43; O 73: -1.36 -1.00 -2.34; O 148: 0.29 -2.95 -0.36; O 144: 1.91 2.11 1.41; O 108: 3.28 0.16 -0.14; O 143: -2.17 2.18 -1.65; O 94: 1.84 -1.21 -2.78; In 18: 3.01 0.06 2.21; O 113: -3.33 1.15 1.24; Ga 37: 0.72 2.38 2.86; Zn 61: -2.09 2.03 2.44; In 17: 1.51 -3.21 1.39; Zn 53: -1.41 -3.44 0.83; Zn 52: -2.80 -2.23 -1.76", "about_this_form": ["The film doesn't go back once this defect is undone, so its changes include a lasting rearrangement."], "nuclei": [{"nucleus": "¹⁷O of atom 83", "is": "the most changed O within 4 Å", "neighbours_(and_how_many_O_each_metal_has)": "Zn at 1.85 Å (3 O), Ga at 1.92 Å (4 O), Zn at 2.14 Å (4 O), In at 2.41 Å (6 O)", "from_the_defect_Å": 1.92, "in_the_perfect_film": "Ga at 1.86 Å (4 O), Zn at 1.93 Å (4 O), In at 2.11 Å (5 O)", "moved_from_there_Å": 0.85, "in_the_perfect_film_in_r²SCAN": {"C_Q_MHz": 4.37, "η": 0.73}, "C_Q_MHz": {"r²SCAN": -3.87, "LAK": -3.63, "HSE06": -3.99}, "η": {"r²SCAN": 0.65, "LAK": 0.69, "HSE06": 0.63}}, {"nucleus": "⁶⁷Zn of atom 56", "is": "the most changed metal within 4 Å", "neighbours": "O at 1.85, 1.90 and 2.00 Å; nearest metal Zn at 3.00 Å", "from_the_defect_Å": 2.04, "in_the_perfect_film": "O at 1.93, 1.94, 2.03 and 2.07 Å; nearest metal Zn at 2.99 Å", "moved_from_there_Å": 0.2, "in_the_perfect_film_in_r²SCAN": {"C_Q_MHz": 18.6, "η": 0.85}, "C_Q_MHz": {"r²SCAN": 48.3, "LAK": 49.0, "HSE06": 49.1}, "η": {"r²SCAN": 0.57, "LAK": 0.55, "HSE06": 0.62}}], "other_atoms_within_4_Å": {"columns": "the atom (and its neighbours), its distance from the defect in Å, C_Q in MHz in the perfect film in r²SCAN, the same here in r²SCAN, LAK and HSE06, and η here in r²SCAN", "rows": ["Zn 66 (4 O) 1.98 16.7 28.3 28.9 28.6 0.39", "O 87 (In2Ga) 2.53 4.55 4.57 4.15 4.84 0.17", "Ga 43 (4 O) 2.59 -12.1 12.4 12.6 13.1 0.34", "O 127 (InGaZn, was InGa2Zn) 2.74 2.71 4.20 3.83 4.36 0.34", "O 88 (Ga2Zn) 2.78 -3.44 4.53 4.12 4.75 0.79", "Ga 33 (4 O) 2.87 -16.3 -25.6 -25.6 -26.7 0.64", "O 73 (GaZn3) 2.89 -2.62 -1.96 -1.83 -2.07 0.74", "O 148 (InZn3) 2.98 -2.48 -3.05 -2.95 -3.14 0.38", "O 144 (InGaZn2) 3.18 -3.32 -3.22 -3.04 -3.34 0.61", "O 108 (In2Zn2) 3.29 3.76 3.43 3.15 3.65 0.59", "O 143 (Ga2Zn) 3.49 4.37 4.61 4.22 4.77 0.71", "O 94 (In2GaZn, was InGaZn) 3.55 3.36 -2.00 -1.85 -2.15 0.67", "In 18 (6 O) 3.73 -291 -305 -304 -320 0.66", "O 113 (InGaZn) 3.73 5.36 5.09 4.75 5.26 0.06", "Ga 37 (5 O, was 4 O) 3.79 20.4 22.0 22.2 22.9 0.97", "Zn 61 (4 O) 3.81 -23.1 -25.3 -25.5 -27.0 0.62", "In 17 (5 O) 3.81 -215 237 233 249 0.95", "Zn 53 (5 O) 3.81 -24.5 -25.1 -25.5 -26.3 0.54", "Zn 52 (4 O) 3.99 -15.2 -16.5 -16.8 -17.4 0.89"]}, "run_times": ["r²SCAN ground state, with core levels and field gradients, in VASP, 2 runs (167 to 168 atoms): 492 to 657 s each on 16 vCPUs (AMD EPYC).", "LAK ground state, with core levels and field gradients, in VASP (167 atoms): 723 s on 16 vCPUs (AMD EPYC).", "HSE06 ground state, with core levels and field gradients, in VASP (167 atoms): 3,466 s on 16 vCPUs (AMD EPYC)."]}